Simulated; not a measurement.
{"formula": "CaZrTi2O7", "space_group": "C2/c", "property": "orbital make-up of the electronic states", "method": {"name": "r²SCAN, with Löwdin's projections of the states", "program": "our DFT code", "known_error": "In our tests on 61 crystals, our DFT code and VASP agreed within 0.05 eV on a centre and 1 point on a share nine times in ten, but another choice of orbitals often changes a share by 10 to 60% of itself, and typically moves a centre by 0.1 eV, or by 0.3 for an early metal's d and 0.7 for a metal's p."}, "notes": ["Our DFT code projects the states on free atoms' orbitals, made orthogonal by Löwdin's method, and our own script averages over energy, so counts and shares are approximate.", "A shell's centre is the mean energy of the middle 80% of its filled states, over all its element's atoms, and its marks are the means around their 10% and 90% points. Its count includes its share of the bonds, so a formally empty shell has one too.", "What a shell has below the lowest energy that is counted, as in the 2s bands of N, O and F, is left out, so its count can be short.", "Energies are from the valence-band top, and states are counted down to −12 eV. A shell may have gaps between its marks, so its centre is a mean and needn't be a level. Weight in a distant band can pull a mark far out, and the centre too.", "The shares of the highest filled and the lowest empty state are means over any states that are degenerate with them. Those within 0.3 eV can differ, since a flatter band nearby can outweigh that state.", "The rest of the states lies in shells that aren't named, such as most elements' outer s, or in no orbital, as between the atoms. Most metals' empty p shells aren't projected on, so their neighbours' counts and shares take in part of that weight.", "The empty d shell of Ca is projected on for the shares, and not for the counts.", "The d shell of Ca is wide enough to take in part of the neighbours' states, so its weight in the filled states can be too high.", "The remaining notes are on the crystal's structure and ground state.", "In a wide-gap oxide of Ti, V, Nb, Ta, Mo or W, the gap in r²SCAN is typically 0 to 15% below the measured edge of absorption, by our tests."], "caution": "The crystal's structure or ground state is in some doubt; see the notes after the results.", "values": {"filled_shells": {"Zr 4d": {"electrons_per_atom": 1.7, "centre_eV": -2.98, "lower_mark_eV": -4.2, "upper_mark_eV": -1.2}, "Ti 3d": {"electrons_per_atom": 1.9, "centre_eV": -3.07, "lower_mark_eV": -4.3, "upper_mark_eV": -1.2}, "O 2p": {"electrons_per_atom": 5.0, "centre_eV": -2.12, "lower_mark_eV": -4.0, "upper_mark_eV": -0.5}}, "shares_within_0.3_eV_of_the_valence_band_top_percent": {"O 2p": 94, "Ti 3d": 2, "Ca 3d": 1, "Zr 4d": 1, "the rest": 2}, "shares_within_0.3_eV_of_the_conduction_band_bottom_percent": {"Ti 3d": 86, "O 2p": 7, "Zr 4d": 4, "Ca 3d": 1, "the rest": 2}, "shares_of_the_highest_filled_state_percent": {"O 2p": 96, "Ti 3d": 1, "Ca 3d": 1, "the rest": 1}, "shares_of_the_lowest_empty_state_percent": {"Ti 3d": 88, "O 2p": 7, "Zr 4d": 3, "the rest": 2}}, "structure": {"cell": {"a": 12.428, "b": 7.298, "c": 11.396, "beta": 100.54}, "sites": [["Ca", "8f", 0.1281, 0.1255, 0.0081], ["Zr", "8f", 0.1239, 0.3786, 0.4756], ["Ti", "4e", 0, 0.0367, 0.25], ["Ti", "4e", 0, 0.622, 0.25], ["Ti", "8f", 0.2458, 0.3625, 0.2453], ["O", "8f", 0.0023, 0.3784, 0.5816], ["O", "8f", 0.0288, 0.1359, 0.3983], ["O", "8f", 0.1007, 0.1617, 0.7796], ["O", "8f", 0.1142, 0.4512, 0.2922], ["O", "8f", 0.1928, 0.1314, 0.2199], ["O", "8f", 0.2075, 0.4151, 0.0715], ["O", "8f", 0.209, 0.1706, 0.5823]], "relaxed_in": "r²SCAN", "starting_structure": "a calculated one from the Open Quantum Materials Database"}, "ground_state": {"method": "r²SCAN", "program": "our DFT code", "energy_above_hull_meV_per_atom": 7, "magnetic_order": "none"}, "notes_on_the_results": {"notes": ["The remaining notes are on the crystal's structure and ground state.", "The crystal lies 7 meV per atom above another structure of this formula, one from the Materials Project in space group P-1."]}, "run_times": {"this_property": ["Our DFT code, r²SCAN single point with density of states, 2 runs (44 atoms, 48 k-points, 405-point k-mesh for the density of states): 1.8 to 2.0 min each on 16 vCPUs (AMD EPYC).", "Of these, the runs added for the analysis of the shells (methods run: r²SCAN) used 29 vCPU-minutes.", "Of these, the runs added for the analysis of the band edges (methods run: r²SCAN) used 32 vCPU-minutes.", "A calculation may also rest on runs that weren't added for it."]}}